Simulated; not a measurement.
{"material": "amorphous Sn₆₇Zn₁₇In₁₆ oxide", "family": "amorphous oxide semiconductors", "design": {"base": "Sn", "second": "In", "second_percent": 16, "third": "Zn", "third_percent": 17, "fourth": null, "fourth_percent": 0}, "nominal_atomic_percent": {"In": 5.82, "O": 63.64, "Sn": 24.36, "Zn": 6.18}, "method": "The learned potential PET-MAD-S 1.6 cooled 6 melts of about 101 atoms (starting temperature 3300 to 3600 K) at 73 to 79 K/ps, with its pressure corrected to DFT's, to 45% of their starting temperature, and then to 300 K in a few ps. r²SCAN+rVV10 then relaxed each glass's atoms and volume at 0 K. Springs kept the hot anions from pairing. So fast a quench leaves more disorder than a real glass has, and the composition may really crystallise or unmix. VASP then calculated the cells in r²SCAN+rVV10 at one k-point, without spin. A cell counts as relaxed if no force is over 0.15 eV/Å. A learned potential proposes how the ions follow a strain or a field, and directions in which it slides are pinned. That can leave one cell's modulus a fifth too high. The moduli are Voigt's averages, an upper bound. Neighbours are counted within 1.32 times the cation's usual distance to its three nearest anions, and their means are over the cations. The mean bond length averages each kind of bond's median. The formation energy is from the elements' crystals and molecules, whose runs had their own cutoff and k-meshes, with no correction. The electrons' responses are plain r²SCAN's. ε∞ is from our DFT code, by perturbation theory on a 3×3×3 mesh, with the cells as VASP had relaxed them. The ions' part of κ is VASP's, with Born charges from a finite field at one k-point. The spectrum is VASP's, of independent electrons on a 3×3×3 mesh, with the empty bands raised by HSE06's shift. Tauc's line is fitted where α is 30,000 to 200,000 per cm, and no gap is given where it ends well below the cells' lowest transitions. The index is at 633 nm, from our DFT code's ε∞, with that spectrum's dispersion.", "check_against_measurements": {"summary": "Against measurements on dense films and bulk glasses of oxides and oxynitrides, this method's mean error, and its root-mean-square error in a change, were: density 1% low and 5% (45 cases); Young's modulus 18% low and 21% (29 cases); index 1% high and 3% (34 cases); dielectric constant κ 3% low and 37% (76 cases); Tauc gap 13% low and 23% (31 cases, and 1 with no value). Over amorphous materials of all sorts, they were 1% high and 2% for 50 bond lengths, and 1% high and 13% for 53 coordination numbers. No formation energy or thermal conductivity was compared. Those cases had ε∞ from VASP's finite field at one k-point, so the index and κ with our DFT code's ε∞ haven't been compared with measurements.", "properties": {"density": {"bar": "met", "least_change_taken_as_resolved": "12%"}, "Young's modulus": {"bar": "missed, with an error in a change of 21% (23% among films), against a bar of 11% and 64% for predicting no change", "least_change_taken_as_resolved": "26%"}, "refractive index": {"bar": "missed, with an error in a change of 4.1% among films, against a bar of 3.5% and 19% for predicting no change", "least_change_taken_as_resolved": "7%"}, "dielectric constant κ": {"bar": "missed, with an error in a change of 37% (45% among films), against a bar of 15% and 90% for predicting no change", "least_change_taken_as_resolved": "57%"}, "mean bond length": {"bar": "missed, with an error in a change of 2.7% among films, against a bar of 2% and 22% for predicting no change", "least_change_taken_as_resolved": "4%"}, "mean coordination number": {"bar": "missed, with an error in a change of 13% (15% among films), against a bar of 10% and 69% for predicting no change", "least_change_taken_as_resolved": "17%"}}}, "density_g_per_cm3": {"mean": 6.528, "standard_error": 0.043, "cells": 6}, "youngs_modulus_gpa": {"mean": 122.639, "standard_error": 6.015, "cells": 6}, "refractive_index": {"mean": 2.152, "standard_error": 0.006, "cells": 4}, "static_dielectric_constant": {"mean": 14.553, "standard_error": 0.191, "cells": 4}, "mean_coordination": {"mean": 5.65, "standard_error": 0.048, "cells": 6}, "mean_bond_length_angstrom": {"mean": 2.076, "standard_error": 0.003, "cells": 6}, "formation_energy_ev_per_atom": {"mean": -1.734, "standard_error": 0.007, "cells": 6}, "reuss_lower_bound_on_youngs_modulus_gpa": 113.859, "neighbours": {"In": {"O": {"number": 5.833, "median_distance_angstrom": 2.165}}, "O": {"In": {"number": 0.545, "median_distance_angstrom": 2.165}, "Sn": {"number": 2.226, "median_distance_angstrom": 2.065}, "Zn": {"number": 0.457, "median_distance_angstrom": 2.021}}, "Sn": {"O": {"number": 5.83, "median_distance_angstrom": 2.065}}, "Zn": {"O": {"number": 4.757, "median_distance_angstrom": 2.021}}}, "notes_on_the_results": {"remarks": ["HSE06's highest filled and lowest empty levels at Γ, which may be a defect's, lie 2.24, 2.20, 2.26, 2.21 eV apart in the cells. It puts the six levels on each side of the gap 1.14 eV further apart, on average, than r²SCAN does.", "No Tauc gap is given, since the fitted line ends below the cells' lowest transitions.", "The cells' own indices are 2.155, 2.158, 2.136, 2.161, and those cells' mean density is 6.567 g/cm³."]}, "run_times": ["melt and quench on the learned potential PET-MAD-S 1.6, 2 runs (102 atoms): 2,024 to 2,833 s each on 16 vCPUs (AMD EPYC, Intel Xeon).", "r²SCAN response to a field in our DFT code, 4 runs (99 to 102 atoms): 26 to 35 s each on one H100."]}